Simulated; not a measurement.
{"formula": "LaYCuSi3", "space_group": "Fmmm", "property": "orbital make-up of the electronic states", "method": {"name": "r²SCAN, with Löwdin's projections of the states", "program": "our DFT code", "known_error": "In our tests on 61 crystals, our DFT code and VASP agreed within 0.05 eV on a centre and 1 point on a share nine times in ten, but another choice of orbitals often changes a share by 10 to 60% of itself, and typically moves a centre by 0.1 eV, or by 0.3 for an early metal's d and 0.7 for a metal's p."}, "notes": ["Our DFT code projects the states on free atoms' orbitals, made orthogonal by Löwdin's method, and our own script averages over energy, so counts and shares are approximate.", "A shell's centre is the mean energy of the middle 80% of its filled states, over all its element's atoms, and its marks are the means around their 10% and 90% points. Its count includes its share of the bonds, so a formally empty shell has one too.", "Energies are from the Fermi level, and states are counted down to −12 eV, or −17 for La 5d, Y 4d and Si 3p. A shell may have gaps between its marks, so its centre is a mean and needn't be a level. Weight in a distant band can pull a mark far out, and the centre too.", "Densities of states are of both spins, and are converged to about 5%, except beside narrow peaks and in dips. Those at the Fermi level are averaged over about 0.1 eV, so beside a steep edge they take in its tail.", "The rest of the states lies in shells that aren't named, such as most elements' outer s, or in no orbital, as between the atoms. Most metals' empty p shells aren't projected on, so their neighbours' counts and shares take in part of that weight.", "The d shells of La and Y are wide enough to take in part of the neighbours' states, so their weight in the filled states and at the Fermi level can be too high.", "The f shell of La is empty in the free atom, so its count is mixed in from other states, and its weight in the filled states and at the Fermi level depends much on the projection."], "structure": {"cell": {"a": 8.073, "b": 8.531, "c": 14.015}, "sites": [["La", "8f", 0.25, 0.25, 0.25], ["Y", "8h", 0, 0.2428, 0], ["Cu", "8i", 0, 0, 0.3349], ["Si", "8i", 0, 0, 0.1664], ["Si", "16n", 0.2433, 0, 0.417]], "relaxed_in": "r²SCAN", "starting_structure": "a calculated one from the Open Quantum Materials Database"}, "values": {"filled_shells": {"La 5d": {"electrons_per_atom": 2.4, "centre_eV": -2.43, "lower_mark_eV": -7.4, "upper_mark_eV": -0.3}, "La 4f": {"electrons_per_atom": 0.1, "centre_eV": -2.29, "lower_mark_eV": -5.7, "upper_mark_eV": -0.3}, "Y 4d": {"electrons_per_atom": 2.1, "centre_eV": -2.39, "lower_mark_eV": -7.9, "upper_mark_eV": -0.3}, "Cu 3d": {"electrons_per_atom": 9.7, "centre_eV": -3.81, "lower_mark_eV": -4.6, "upper_mark_eV": -2.8}, "Si 3p": {"electrons_per_atom": 3.0, "centre_eV": -3.49, "lower_mark_eV": -7.6, "upper_mark_eV": -1.2}}, "states_at_the_fermi_level_per_eV_per_atom": 0.29, "mean_states_per_eV_per_atom_in_ranges_from_the_fermi_level": {"−1.5 to 0 eV": 0.43, "−0.3 to 0 eV": 0.34, "0 to 0.3 eV": 0.28, "0 to 1.5 eV": 0.42}, "shares_at_the_fermi_level_percent": {"La 5d": 35, "Y 4d": 31, "Si 3p": 16, "Cu 3d": 4, "La 4f": 3, "the rest": 11}, "states_at_the_fermi_level_per_eV_per_atom_of_its_element": {"La 5d": 0.61, "La 4f": 0.051, "Y 4d": 0.55, "Cu 3d": 0.066, "Si 3p": 0.095}}, "ground_state": {"method": "r²SCAN", "program": "our DFT code", "energy_above_hull_meV_per_atom": 25, "magnetic_order": "none"}, "notes_on_the_results": {"notes": ["Within 1.5 eV of the Fermi level the density of states, per eV and atom and averaged over about 0.1 eV, is highest (0.85) at +1.30 eV. Within 1.5 eV of the Fermi level it is lowest (0.19) at +0.55 eV.", "The remaining notes are on the crystal's structure and ground state.", "Another structure of this formula, one from OQMD in space group Fmmm too but with its atoms arranged differently, lies 16 meV per atom below the crystal."]}, "run_times": {"this_property": ["Our DFT code, r²SCAN single point with density of states (12 atoms, 7×7×7 k-mesh, 12×12×12 k-mesh for the density of states): 31 s on 16 vCPUs (AMD EPYC)."]}}